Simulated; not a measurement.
{"formula": "BaPbZn2F8", "space_group": "I-4", "property": "Bader charges", "method": {"name": "r²SCAN, with Bader's analysis of the density", "program": "our DFT code", "known_error": "In our tests on over 100 crystals, our DFT code's and VASP's mean charges of an element differed by 0.01 e in the median, and by about 0.3 e at most, in perchlorates, where our DFT code's match a calculation with all the electrons."}, "notes": ["A Bader charge is not an oxidation state: in a salt it's usually smaller, and in an alloy it also counts how the atoms share the space.", "Our own script averages the atoms' charges, and gives any maximum of the density on a bond between two like atoms of a non-metal or metalloid to those atoms.", "The values leave out spin–orbit coupling.", "The remaining notes are on the crystal's structure and ground state.", "Without spin–orbit coupling, the gap in r²SCAN of a halide of Tl or Pb is typically about 10% too narrow.", "With spin–orbit coupling a gap in r²SCAN is usually too narrow, so it needn't be nearer the real one than the gap without."], "values": {"mean_charges_e": {"Ba": 1.74, "Pb": 1.65, "Zn": 1.48, "F": -0.79}, "mean_basin_volumes_Å3": {"Ba": 23.2, "Pb": 20.4, "Zn": 10.5, "F": 15.5}}, "structure": {"cell": {"a": 5.583, "c": 12.128}, "sites": [["Ba", "2a", 0, 0, 0], ["Pb", "2c", 0, 0.5, 0.25], ["Zn", "2b", 0, 0, 0.5], ["Zn", "2d", 0, 0.5, 0.75], ["F", "8g", 0.1461, 0.2496, 0.4147], ["F", "8g", 0.1639, 0.7463, 0.83]], "relaxed_in": "r²SCAN", "starting_structure": "a calculated one from the Alexandria database"}, "ground_state": {"method": "r²SCAN", "program": "our DFT code", "energy_above_hull_meV_per_atom": 46, "magnetic_order": "none"}, "run_times": {"this_property": ["Our DFT code, r²SCAN single point with Bader charges (12 atoms, 200 k-points): 29 s on 4 vCPUs (Intel Xeon)."]}}